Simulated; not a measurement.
{"formula": "Ce3BeCrS7", "space_group": "P6_3", "property": "magnetic ground state among collinear orders", "method": {"name": "r²SCAN", "program": "dft", "known_error": "On compounds of Ce, Yb and the actinides in our tests, it told rightly whether a magnet has a net moment or is an antiferromagnet in 29 of 41, and gave moments to 30 of 43 that have no magnetic order."}, "notes": ["The moments are spins alone, and a site's is that within a sphere whose radius is about 0.4 of its atom's shortest bond.", "r²SCAN leaves the 4f electron of trivalent Ce at the Fermi level, which can make an insulator a metal. A partly filled 4f shell has several states in r²SCAN, and a calculation can end in one that is up to 0.1 eV per atom above the lowest.", "Beside the open 4f shell of trivalent Ce, Eu or Yb, the gap in r²SCAN usually opens at the 4f levels, and was 4 to 8 times too narrow in our tests on five oxides.", "The moment on Ce is the spin alone, without the orbital moment, which opposes the spin and is usually larger."], "caution": "Some of these results are doubtful; see the notes after them.", "values": {"magnetic_order": "ferrimagnetic", "kind_of_order_is_decided_in_this_method": false, "net_moment_μB_per_formula_unit": 3.0, "magnetisation_T": 0.13, "site_moments_μB": {"Ce": 0.97, "Cr": [2.71, -2.62]}, "list_of_orders": [{"order": "spins opposed in all of the Cr–Cr pairs at 3.01 Å, none of the Ce–Ce pairs at 4.25 Å and all at 4.56 Å", "energy_meV_per_magnetic_atom": -13.1}, {"order": "spins opposed in all of the Cr–Cr pairs at 3.01 Å, 1/3 of the Ce–Ce pairs at 4.25 Å and 2/3 at 4.56 Å", "energy_meV_per_magnetic_atom": -12.9}, {"order": "the ground state's order (spins opposed in all of the Cr–Cr pairs at 3.01 Å, none of the Ce–Ce pairs at 4.25 Å and none at 4.56 Å)", "energy_meV_per_magnetic_atom": -12.9}, {"order": "parallel spins", "energy_meV_per_magnetic_atom": 0}, {"order": "Ce opposed to Cr", "energy_meV_per_magnetic_atom": 2.9}]}, "structure": {"cell": {"a": 10.032, "c": 5.989}, "sites": [["Ce", "6c", 0.1442, 0.3905, 0], ["Be", "2b", "1/3", "2/3", 0.4126], ["Cr", "2a", 0, 0, 0.309], ["S", "2b", "1/3", "2/3", 0.7639], ["S", "6c", 0.0829, 0.2185, 0.5622], ["S", "6c", 0.1093, 0.5889, 0.2836]], "relaxed_in": "r²SCAN", "starting_structure": "a calculated one from the Materials Project"}, "ground_state": {"method": "r²SCAN", "program": "dft", "energy_above_hull_meV_per_atom": 23}, "notes_on_the_results": {"notes": ["By their coarse meshes of k-points, the list's energies can be several meV off.", "The magnetic order is undecided, since the lowest states are too close to rank with confidence. One of them has a net moment of 1.0 μB per formula unit, and the values are for another. Cr spins are opposed in all of the Cr–Cr pairs at 2.99 Å.", "This is the lowest state found from 30 collinear starts. The list's distances and energies, per Ce or Cr atom, are from rougher runs with fewer k-points, on the structure relaxed from parallel spins. With the two compared states relaxed and with the full k-points, this state lies 14.2 meV per Ce or Cr atom below parallel spins. The order that is lowest in the list was relaxed too, and ended clearly higher. The list leaves out further states, from −12.8 up.", "In its magnetic order, a distortion shifts atoms by up to 0.01 Å, which is averaged out in the structure that is given."]}}